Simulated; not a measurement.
{"formula": "C12H8Cl2MnN4", "space_group": "P2_1/c", "property": "orbital make-up of the electronic states", "method": {"name": "r²SCAN+rVV10, with Löwdin's projections of the states", "program": "our DFT code", "known_error": "In our tests on 61 crystals, our DFT code and VASP agreed within 0.05 eV on a centre and 1 point on a share nine times in ten, but another choice of orbitals often changes a share by 10 to 60% of itself, and typically moves a centre by 0.1 eV, or by 0.3 for an early metal's d and 0.7 for a metal's p."}, "notes": ["Our DFT code projects the states on free atoms' orbitals, made orthogonal by Löwdin's method, and our own script averages over energy, so counts and shares are approximate.", "A shell's centre is the mean energy of the middle 80% of its filled states, over all its element's atoms, and its marks are the means around their 10% and 90% points. Its count includes its share of the bonds, so a formally empty shell has one too.", "What a shell has below the lowest energy that is counted, as in the 2s bands of N, O and F, is left out, so its count can be short.", "Energies are from the valence-band top, and states are counted down to −12 eV. A shell may have gaps between its marks, so its centre is a mean and needn't be a level. Weight in a distant band can pull a mark far out, and the centre too.", "The shares of the highest filled and the lowest empty state are means over any states that are degenerate with them. Those within 0.3 eV can differ, since a flatter band nearby can outweigh that state.", "The rest of the states lies in shells that aren't named, such as most elements' outer s, or in no orbital, as between the atoms. Most metals' empty p shells aren't projected on, so their neighbours' counts and shares take in part of that weight.", "The remaining notes are on the crystal's structure and ground state.", "Without a U, the gap in r²SCAN+rVV10 of a compound with moments on an open d shell can be several times too narrow.", "r²SCAN+rVV10 can choose the wrong magnetic order, or give one to a crystal that really has none."], "values": {"filled_shells": {"Mn 3d": {"electrons_per_atom": 5.2, "centre_eV": -1.99, "lower_mark_eV": -3.9, "upper_mark_eV": -0.1}, "C 2p": {"electrons_per_atom": 2.4, "centre_eV": -5.74, "lower_mark_eV": -9.2, "upper_mark_eV": -2.6}, "N 2p": {"electrons_per_atom": 3.4, "centre_eV": -4.49, "lower_mark_eV": -7.3, "upper_mark_eV": -2.7}, "H 1s": {"electrons_per_atom": 0.6, "centre_eV": -6.71, "lower_mark_eV": -9.2, "upper_mark_eV": -4.3}, "Cl 3p": {"electrons_per_atom": 5.7, "centre_eV": -2.86, "lower_mark_eV": -4.2, "upper_mark_eV": -1.4}}, "shares_within_0.3_eV_of_the_valence_band_top_percent": {"Mn 3d": 54, "Cl 3p": 30, "N 2p": 9, "C 2p": 2, "H 1s": 1, "the rest": 5}, "shares_within_0.3_eV_of_the_conduction_band_bottom_percent": {"C 2p": 71, "N 2p": 23, "Mn 3d": 2, "Cl 3p": 1, "the rest": 4}, "shares_of_the_highest_filled_state_percent": {"Mn 3d": 49, "Cl 3p": 48, "N 2p": 1, "C 2p": 1, "the rest": 2}, "shares_of_the_lowest_empty_state_percent": {"C 2p": 69, "N 2p": 23, "Mn 3d": 3, "the rest": 5}}, "structure": {"cell": {"a": 3.616, "b": 15.152, "c": 11.341, "beta": 90.49}, "sites": [["Mn", "2a", 0, 0, 0], ["C", "4e", 0.0384, 0.2188, 0.3383], ["C", "4e", 0.0912, 0.7423, 0.2722], ["C", "4e", 0.11, 0.6777, 0.3584], ["C", "4e", 0.115, 0.07, 0.2662], ["C", "4e", 0.139, 0.131, 0.3586], ["C", "4e", 0.2701, 0.1064, 0.4727], ["N", "4e", -0.0047, 0.0937, 0.1591], ["N", "4e", 0.3786, 0.0906, 0.5666], ["H", "4e", 0.0667, 0.2322, 0.9071], ["H", "4e", 0.1769, 0.6907, 0.7913], ["H", "4e", 0.2185, 0.6923, 0.4455], ["H", "4e", 0.1971, 0.0018, 0.2788], ["Cl", "4e", 0.495, 0.0886, 0.902]], "relaxed_in": "r²SCAN+rVV10", "starting_structure": "a measured one from the Crystallography Open Database"}, "ground_state": {"method": "r²SCAN+rVV10", "program": "our DFT code", "energy_above_hull_meV_per_atom": 274, "magnetic_order": "antiferromagnetic"}, "notes_on_the_results": {"notes": ["The remaining notes are on the crystal's structure and ground state.", "Its volume ends 6% smaller than in the measured structure from which it began. The calculation leaves out thermal and zero-point expansion."]}, "run_times": {"this_property": ["Our DFT code, r²SCAN+rVV10 single point with density of states (108 atoms, 36 k-points, 160-point k-mesh for the density of states, spin-polarised): 8.3 min on 16 vCPUs (AMD EPYC)."]}}